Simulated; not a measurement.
{"formula": "CrMo2Te6", "space_group": "C2/m", "property": "magnetic ground state among collinear orders", "method": {"name": "r²SCAN+rVV10", "program": "dft", "known_error": "On metals of V to Ni other than oxides and halides in our tests, it told rightly whether a magnet has a net moment or is an antiferromagnet in 82 of 96, made strong magnets' net moments 14% too large on average, and gave moments to 13 of 22 that have no magnetic order. Its competing phases and elements may have used any of our builds. Put on one zero, their energies agreed within 0.13 meV per atom in nine of ten, but about one magnetic run in fifty ended in another state."}, "notes": ["The moments are spins alone, and a site's is that within a sphere whose radius is about 0.4 of its atom's shortest bond.", "A label such as Te1 counts that element's sites, in the structure's order.", "The values with spin–orbit coupling rest on a further run, with no atom moved and the spins started along c. All the others leave it out.", "Plain r²SCAN's moments in the antiferromagnetic metals that we tested were about right where the measured ones are large, but 1 to 2 μB too high where those are about 2 μB or less. Plain r²SCAN also gives moments, small or large, to many metals that have no magnetic order."], "caution": "Some of these results are doubtful; see the notes after them.", "structure": {"cell": {"a": 14.702, "b": 3.544, "c": 9.223, "beta": 106.63}, "sites": [["Cr", "2a", 0, 0, 0], ["Mo", "4i", 0.3024, 0, 0.6213], ["Te", "4i", 0.0439, 0, 0.3048], ["Te", "4i", 0.3277, 0, 0.3434], ["Te", "4i", 0.3553, 0, 0.9452]], "relaxed_in": "r²SCAN+rVV10", "starting_structure": "a calculated one from the Alexandria database"}, "values": {"magnetic_order": "antiferromagnetic", "kind_of_order_is_decided_in_this_method": true, "net_moment_μB_per_formula_unit": 0.0, "site_moments_μB": {"Cr": [2.95, -2.95], "Te1": [0.04, -0.04]}, "with_spin_orbit": {"sizes_of_spin_moments_μB": {"Cr": 2.95}}, "without_it_on_the_same_k_points": {"sizes_of_spin_moments_μB": {"Cr": 2.95}}, "list_of_orders": [{"order": "the ground state's order (spins opposed in all of the Cr–Cr pairs at 3.57 Å, half at 7.53 Å and none at 9.22 Å)", "energy_meV_per_magnetic_atom": -23}, {"order": "spins opposed in all of the Cr–Cr pairs at 3.57 Å, half at 7.53 Å and half at 9.22 Å", "energy_meV_per_magnetic_atom": -21}, {"order": "spins opposed in all of the Cr–Cr pairs at 3.57 Å, half at 7.53 Å and all at 9.22 Å", "energy_meV_per_magnetic_atom": -20}, {"order": "spins opposed in half of the Cr–Cr pairs at 3.57 Å, 1/4 at 7.53 Å and none at 9.22 Å", "energy_meV_per_magnetic_atom": -18.3}, {"order": "parallel spins", "energy_meV_per_magnetic_atom": 0}]}, "ground_state": {"method": "r²SCAN+rVV10", "program": "dft", "energy_above_hull_meV_per_atom": 37}, "notes_on_the_results": {"notes": ["By their coarse meshes of k-points, the list's energies can be several meV off.", "Spins are opposed in all of the Cr–Cr pairs at 3.54 Å. The spins form alternating (110) layers, 3.4 Å apart.", "This is the lowest state found from ten collinear starts. The list's distances and energies, per Cr, are from rougher runs with fewer k-points, on the structure relaxed from parallel spins. With the two compared states relaxed and with the full k-points, this state lies 24 meV per Cr below parallel spins. The list leaves out further states, from −18.0 up."]}}